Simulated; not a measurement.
{"property": "formation energy and charge levels of a defect in a 2D semiconductor or insulator", "host": "monolayer MoS₂ (2H) under 2% biaxial compression", "formula": "MoS2", "defect": "the atoms of CH on a site of S", "symbol": "CH_S", "series": ["Groups on a site of S, in monolayer MoS₂ under 2% biaxial compression, with what is put in changing", "CH_S in monolayer MoS₂, with the biaxial strain changing"], "method": "Plane-wave PAW DFT in our DFT code, on a free-standing monolayer that repeats only in its plane, with no symmetry and no vibrations. r²SCAN+rVV10 made 63 rough relaxations in a cell of 48 sites at one k-point, from different sites, remade bonds, random moves and net spins, and from the lowest neutral shapes among 120 relaxations in a learned potential. The search had no starts from the learned potential PET-MAD. In 3,051 other cases its starts gave a neutral form over 0.1 eV (4% of a typical gap) below the other first starts' in 1.0%, and such a form of another defect in 2.4%. That test covered only neutral states. r²SCAN+rVV10 relaxed the lowest few at each charge in the main cell of 108 sites at Γ, and HSE06, which has no dispersion here, relaxed the lowest few of those, and each charge's shape at the next. r²SCAN+rVV10 also tried HSE06's lowest. rev-vdW-DF2 relaxed only r²SCAN+rVV10's lowest, or failing that HSE06's. Each of these three functionals has its own lattice, which is strained and held. Forces were brought under 0.025 eV/Å. The charges from −2 to +2 were tried. The screened hybrid is a single point on HSE06's structure. It is r²SCAN with a share of exact exchange that follows the sheet's calculated screening, from 6% at short range to 100% at long range. Spin–orbit coupling is only in the values that name it, which are single points with any moment along the normal. Each listed charge's lowest state in the main cell was tested by our DFT code's search for lower electronic states. A charged cell is corrected to a lone defect by our own form of the dielectric-slab correction (after Komsa and others, Phys. Rev. X 4, 031044), with r²SCAN+rVV10's static polarisabilities and the far atoms' potentials.", "lab_check_and_known_error": "This kind missed its lab check for levels, sites and ionisation energies, and passed it for the type of doping. The levels were measured by tunnelling in Mo and W dichalcogenides on substrates, while these sheets are free, and are themselves uncertain by 0.1 to 0.35 eV. With spin–orbit shifts added, HSE06's one-electron levels missed 21 measured depths by 0.30 eV on average (14% of the gap, against a mark of 10%), mostly by being shallower, and ordered 87% of clearly different pairs rightly. Its charge transition levels missed 12 by 0.29 eV (15%), the screened hybrid's by 0.27 (14%), and both ordered only 55% rightly. HSE06 had the measured type of doping in 24 of 26 cases, and the site, shape or spin in 10 of 14, some of them measured on thicker crystals, and two hosts' ionisation energies missed by 3% on average. Before doubtful measurements were set aside those were 25 of 29, 10 of 15 and, for three hosts, 6%. No formation energy was checked against a measurement. In r²SCAN+rVV10, and mostly in Mo and W dichalcogenides, a cell about twice as large moved formation energies and levels by 0.02 eV on average (under 1% of the mean energy or gap), though a shallow carrier's can move by 0.2. In that functional VASP repeated 49 formation energies to 0.02 eV on average (0.7% of their mean size), and 99 levels to under 0.01 eV (0.3% of the gap). In 59 cases from across this kind, a search with three times the starts found an HSE06 state that was over 0.1 eV lower (4% of a typical gap) at 10 of 195 charges, by up to 0.85 eV, though at none in a Mo or W dichalcogenide.", "definitions": "A defect counts as named while its guests stay near their sites and no other atom leaves its own by most of a bond. Other defects of the same atoms, such as swaps, weren't searched in full. Charge transition levels are thermodynamic, between the lowest shapes and spins found at each charge, and include the weakly screened energy of charging a sheet in vacuum. Of the band gaps, only the screened hybrid's and G₀W₀'s have that energy too, so a level just beyond another method's edge (a negative depth) can be inside a free sheet's gap. The screened hybrid's depths can be a few tenths of an eV too large, as its gap is mostly wider than G₀W₀'s and lacks spin–orbit coupling. A substrate or a dielectric would narrow the gap, and make donors and acceptors shallower. A carrier spreads over the cell if its mean weight on the outer half of the atoms is over 60% of that on all. A charge that is only such a carrier isn't counted, and a method that doesn't hold a charge has no value for its levels. A defect that is positive at mid-gap acts as a donor, and one that is negative as an acceptor, while a neutral one may still be a deep trap. There two charges are given where a level lies within 0.1 eV, and a neutral defect's spread carrier counts as given up. The screening length is 2π times the in-plane polarisability. One-electron levels are Kohn–Sham eigenvalues above that method's valence band, aligned by the far atoms with no charge correction. They're among the ten bands on either side of the last filled one, less those that spread over the cell. Without spin or spin–orbit coupling each holds two electrons. HSE06's solid reservoirs have r²SCAN+rVV10's cells, which are scaled to its own minimum unless they hold layers, chains or molecules. In a limit that is rich in one of the host's elements, the monolayer sets the other's, and no further compound is considered. A method in which the monolayer is unstable against its elements has no such limits. Heights count from the bent sheet, and nearest atoms are in Å from the defect's middle, with z along the normal. Moments are Hirshfeld's. A small v is a vacancy.", "notes": ["At the charge +2, r²SCAN+rVV10 didn't hold a further hole at the defect.", "At the charge -2, r²SCAN+rVV10 didn't hold a further electron at the defect.", "In the screened hybrid the charge +1 is stable over less than 0.15 eV, which is within the method's error."], "host_values": {"lattice_constants_Å": {"HSE06": [3.087], "r²SCAN+rVV10": [3.109], "rev-vdW-DF2": [3.107]}, "bonds_in_HSE06_Å": {"Mo–S": [2.37]}, "band_gap_eV": {"HSE06": 2.5, "screened hybrid": 3.01, "r²SCAN+rVV10": 2.03, "rev-vdW-DF2": 1.81, "r²SCAN+rVV10 with spin–orbit coupling": 1.92}, "valence_band_from_the_vacuum_eV": {"HSE06": -6.28, "screened hybrid": -6.58, "r²SCAN+rVV10": -6.1, "rev-vdW-DF2": -6.07, "r²SCAN+rVV10 with spin–orbit coupling": -6.03}, "static_screening_length_in_r²SCAN+rVV10_Å": 41.1, "formation_energy_eV_per_formula_unit": {"HSE06": -2.88, "r²SCAN+rVV10": -2.73, "rev-vdW-DF2": -2.64}}, "formation_energy_when_neutral_eV": {"caution": "Some of these results are doubtful; see the notes after them.", "from graphite, H₂ gas and α-S": {"HSE06": 2.75, "r²SCAN+rVV10": 2.63, "rev-vdW-DF2": 2.55}, "on the two limits": "They are lower bounds, since a guest's own compounds with the host's elements may form first, which can raise them by several eV.", "Mo-rich, with C from graphite and H from H₂ gas": {"HSE06": 1.31, "r²SCAN+rVV10": 1.26, "rev-vdW-DF2": 1.23}, "S-rich, with C from graphite and H from H₂ gas": {"HSE06": 2.75, "r²SCAN+rVV10": 2.63, "rev-vdW-DF2": 2.55}, "notes_on_the_results": {"caution": ["In rev-vdW-DF2 a carrier spreads over the cell, unlike in HSE06."]}}, "charge_with_the_Fermi_level_at_mid_gap": {"HSE06": "-1", "screened hybrid": "-1", "r²SCAN+rVV10": "-1", "rev-vdW-DF2": "-1"}, "charges_stable_within_the_gap": {"HSE06": [0, -1], "screened hybrid": [1, 0, -1]}, "charge_transition_levels": [{"transition": "(+1/0)", "caution": "Some of these results are doubtful; see the notes after them.", "from_the_vacuum_eV": {"HSE06": -6.52, "screened hybrid": -6.49}, "above_the_valence_band_eV": {"HSE06": -0.24, "screened hybrid": 0.08}, "below_the_conduction_band_eV": {"HSE06": 2.74, "screened hybrid": 2.93}, "notes_on_the_results": {"caution": ["The defect overlaps its images, so this value depends on the cell's size."]}}, {"transition": "(0/-1)", "caution": "Some of these results are doubtful; see the notes after them.", "from_the_vacuum_eV": {"HSE06": -5.7, "screened hybrid": -5.67, "r²SCAN+rVV10": -5.61, "rev-vdW-DF2": -5.59, "r²SCAN+rVV10 with spin–orbit coupling": -5.58}, "above_the_valence_band_eV": {"HSE06": 0.58, "screened hybrid": 0.9, "r²SCAN+rVV10": 0.49, "rev-vdW-DF2": 0.47, "r²SCAN+rVV10 with spin–orbit coupling": 0.45}, "below_the_conduction_band_eV": {"HSE06": 1.92, "screened hybrid": 2.11, "r²SCAN+rVV10": 1.54, "rev-vdW-DF2": 1.34, "r²SCAN+rVV10 with spin–orbit coupling": 1.47}, "notes_on_the_results": {"caution": ["In rev-vdW-DF2 and r²SCAN+rVV10 with spin–orbit coupling a carrier spreads over the cell, unlike in HSE06."]}}], "agreement_of_the_methods": "HSE06, r²SCAN+rVV10 and rev-vdW-DF2 agree on the sign of the formation energy from the elements, and span 0.20 eV, or 7% of the largest. HSE06, screened hybrid, r²SCAN+rVV10 and rev-vdW-DF2 agree on its charge at mid-gap. From the vacuum, the 2 functionals' (+1/0) levels span 0.03 eV, or 1% of HSE06's gap. From the vacuum, the 4 functionals' (0/-1) levels span 0.11 eV, or 4% of HSE06's gap.", "states": [{"charge": 1, "method": "HSE06", "net_spin_μB": 0, "structure": "One C lies 0.45 Å inwards from a site of S, with 1 H at 1.09 Å and 3 Mo at 2.06 and 2.12 (×2) Å. One H lies 0.63 Å outwards from a site of S, with 1 C at 1.09 Å.", "Bader_charges_e": ["C -0.86", "H +0.07"], "one_electron_levels_in_the_gap_eV": {"HSE06": ["0.24: empty, 69% on Mo, 27% on S"]}, "charge_correction_eV": 0.73, "nearest_atoms": ["C 0.00 -0.01 1.05", "H 0.00 0.01 2.14", "Mo -0.01 -1.72 -0.10", "Mo 1.49 0.95 -0.11", "Mo -1.50 0.94 -0.12", "S -0.01 0.02 -1.72", "S -3.01 0.04 1.49", "S 3.00 0.04 1.50", "S 1.51 -2.60 1.52", "S -1.52 2.65 1.51", "S 1.51 2.66 1.51", "S -1.52 -2.60 1.52"]}, {"charge": 0, "method": "HSE06", "net_spin_μB": 1, "structure": "One C lies 0.46 Å inwards from a site of S, with 1 H at 1.09 Å and 3 Mo at 2.06 and 2.12 (×2) Å. One H lies 0.63 Å outwards from a site of S, with 1 C at 1.09 Å.", "largest_moments_μB": ["Mo 0.16", "Mo 0.15", "Mo 0.09", "Mo 0.07", "Mo 0.05", "C 0.05"], "Bader_charges_e": ["C -0.85", "H +0.06"], "one_electron_levels_in_the_gap_eV": {"HSE06": ["0.40: down, empty, 66% on Mo, 27% on S, 6% on C"], "r²SCAN+rVV10 with spin–orbit coupling": []}, "nearest_atoms": ["C 0.00 -0.01 1.04", "H 0.00 0.01 2.13", "Mo 0.02 -1.72 -0.10", "Mo -1.49 0.93 -0.11", "Mo 1.51 0.92 -0.12", "S 0.01 0.02 -1.73", "S 3.02 0.03 1.50", "S -3.00 0.03 1.50", "S 1.52 2.64 1.51", "S -1.50 -2.60 1.51", "S -1.50 2.65 1.51", "S 1.52 -2.60 1.51"]}, {"charge": -1, "method": "HSE06", "net_spin_μB": 0, "structure": "One C lies 0.46 Å inwards from a site of S, with 1 H at 1.09 Å and 3 Mo at 2.09 Å. One H lies 0.62 Å outwards from a site of S, with 1 C at 1.09 Å.", "Bader_charges_e": ["C -0.86", "H +0.05"], "one_electron_levels_in_the_gap_eV": {"HSE06": [], "r²SCAN+rVV10 with spin–orbit coupling": []}, "charge_correction_eV": 0.79, "nearest_atoms": ["C 0.00 0.00 1.03", "H 0.00 0.00 2.12", "Mo 0.00 -1.74 -0.12", "Mo 1.51 0.87 -0.12", "Mo -1.51 0.87 -0.12", "S 0.00 0.00 -1.74", "S 1.51 -2.61 1.50", "S 3.02 0.00 1.50", "S 1.51 2.61 1.50", "S -3.01 0.00 1.50", "S -1.50 -2.61 1.50", "S -1.51 2.61 1.50"]}], "lowest_neutral_shapes_of_the_search": [{"method": "r²SCAN+rVV10, roughly, in the small cell", "above_the_lowest_eV": 0.0, "net_spin_μB": 1, "structure": "One C lies 0.46 Å inwards from a site of S, with 1 H at 1.09 Å and 3 Mo at 2.09 (×2) and 2.14 Å. One H lies 0.63 Å outwards and 0.05 Å sideways from a site of S, with 1 C at 1.09 Å."}, {"method": "r²SCAN+rVV10, roughly, in the small cell", "above_the_lowest_eV": 2.1, "net_spin_μB": 1, "structure": "One C lies 0.57 Å inwards from a site of S, with 3 Mo at 2.03 Å. One H lies 1.27 Å beyond the sheet's outer plane of atoms, in line with a site of S along the normal, with 1 S at 1.36 Å."}], "run_times": ["r²SCAN+rVV10 single point in our DFT code (48 atoms): 12 s on 4 vCPUs (AMD EPYC).", "r²SCAN+rVV10 rough relaxations of the search, up to eight in turn, in our DFT code, 14 runs (49 atoms): 28 to 1,339 s each on 4 vCPUs (AMD EPYC 9755).", "relaxations with a learned potential, and not DFT (49 atoms): 3 s on one shared H100.", "r²SCAN+rVV10 single point in our DFT code, 4 runs (108 to 109 atoms): 53 to 112 s each on 16 vCPUs (AMD EPYC, Intel Xeon, Intel Xeon 6975P-C).", "r²SCAN+rVV10 relaxation in our DFT code, 7 runs (109 atoms): 85 to 281 s each on 16 vCPUs (AMD EPYC 9755).", "HSE06 single point in our DFT code (108 atoms): 137 s on 16 vCPUs (AMD EPYC).", "HSE06 relaxation in our DFT code, 4 runs (109 atoms): 14 to 28 s each on one H100.", "HSE06 search for a lower electronic state in our DFT code, 3 runs (109 atoms): 43 to 110 s each on one H100.", "screened hybrid single point in our DFT code (108 atoms): 1,983 s on 16 vCPUs (Intel Xeon).", "screened hybrid single point with a search for a lower electronic state in our DFT code, 3 runs (109 atoms): 41 to 108 s each on one H100.", "rev-vdW-DF2 single point in our DFT code (108 atoms): 53 s on 16 vCPUs (Intel Xeon).", "rev-vdW-DF2 relaxation with a search for a lower electronic state in our DFT code, 3 runs (109 atoms): 74 to 431 s each on 16 vCPUs (AMD EPYC 9755, Intel Xeon 6975P-C).", "r²SCAN+rVV10 search for a lower electronic state in our DFT code, 2 runs (109 atoms): 409 to 616 s each on 16 vCPUs (AMD EPYC 9755, Intel Xeon 6975P-C).", "r²SCAN+rVV10 spin–orbit single point in our DFT code (108 atoms): 14 s on one H100.", "r²SCAN+rVV10 spin–orbit single point with a search for a lower electronic state in our DFT code, 2 runs (109 atoms): 23 to 40 s each on one H100."]}